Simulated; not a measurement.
{"formula": "CrNi7", "space_group": "P4/mmm", "property": "orbital make-up of the electronic states", "method": {"name": "r²SCAN, with Löwdin's projections of the states", "program": "our DFT code", "known_error": "In our tests on 61 crystals, our DFT code and VASP agreed within 0.05 eV on a centre and 1 point on a share nine times in ten, but another choice of orbitals often changes a share by 10 to 60% of itself, and typically moves a centre by 0.1 eV, or by 0.3 for an early metal's d and 0.7 for a metal's p."}, "notes": ["Our DFT code projects the states on free atoms' orbitals, made orthogonal by Löwdin's method, and our own script averages over energy, so counts and shares are approximate.", "A shell's centre is the mean energy of the middle 80% of its filled states, over all its element's atoms, and its marks are the means around their 10% and 90% points. Its count includes its share of the bonds, so a formally empty shell has one too.", "Energies are from the Fermi level, and states are counted down to −12 eV, or −17 for Cr 3d. A shell may have gaps between its marks, so its centre is a mean and needn't be a level. Weight in a distant band can pull a mark far out, and the centre too.", "Densities of states are of both spins, and are converged to about 5%, except beside narrow peaks and in dips. Those at the Fermi level are averaged over about 0.1 eV, so beside a steep edge they take in its tail.", "The rest of the states lies in shells that aren't named, such as most elements' outer s, or in no orbital, as between the atoms. Most metals' empty p shells aren't projected on, so their neighbours' counts and shares take in part of that weight.", "The remaining notes are on the crystal's structure and ground state.", "r²SCAN puts the magnetic metals Cr, Fe and Co too low in energy beside many of their compounds, so one that has been made can seem unstable, most of all where that element is among its competing phases.", "r²SCAN can give a metal moments that are too large, or that the real one lacks, and can choose the wrong order."], "structure": {"cell": {"a": 4.968, "c": 3.489}, "sites": [["Cr", "1a", 0, 0, 0], ["Ni", "1c", 0.5, 0.5, 0], ["Ni", "2f", 0, 0.5, 0], ["Ni", "4k", 0.252, 0.252, 0.5]], "relaxed_in": "r²SCAN", "starting_structure": "a calculated one, made by putting other elements into a structure from the Materials Project or the Crystallography Open Database and relaxing it with the learned potential PET-OMat"}, "values": {"filled_shells": {"Cr 3d": {"electrons_per_atom": 5.1, "centre_eV": -2.66, "lower_mark_eV": -4.8, "upper_mark_eV": -0.5}, "Ni 3d": {"electrons_per_atom": 8.8, "centre_eV": -2.28, "lower_mark_eV": -4.2, "upper_mark_eV": -0.7}}, "states_at_the_fermi_level_per_eV_per_atom": 1.34, "mean_states_per_eV_per_atom_in_ranges_from_the_fermi_level": {"−1.5 to 0 eV": 1.75, "−0.3 to 0 eV": 1.25, "0 to 0.3 eV": 1.3, "0 to 1.5 eV": 0.78}, "shares_at_the_fermi_level_percent": {"Ni 3d": 85, "Cr 3d": 9, "the rest": 6}, "states_at_the_fermi_level_per_eV_per_atom_of_its_element": {"Cr 3d": 1.0, "Ni 3d": 1.31}}, "ground_state": {"method": "r²SCAN", "program": "our DFT code", "energy_above_hull_meV_per_atom": 38, "magnetic_order": "ferrimagnetic"}, "notes_on_the_results": {"notes": ["Within 1.5 eV of the Fermi level the density of states, per eV and atom and averaged over about 0.1 eV, is highest (2.47) at −1.15 eV. Within 1.5 eV of the Fermi level it is lowest (0.43) at +0.80 eV."]}, "run_times": {"this_property": ["Our DFT code, r²SCAN single point with density of states (8 atoms, 490 k-points, 3,211-point k-mesh for the density of states, spin-polarised): 29 s on 16 vCPUs (AMD EPYC)."]}}